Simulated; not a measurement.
{"formula": "Cu3Nb2O8", "space_group": "P-1", "property": "magnetic ordering temperature, exchange couplings and magnons", "method": {"name": "r²SCAN+U (U = 3 eV on Cu) fit to collinear orders' energies, with a classical Monte Carlo", "program": "The DFT code and UppASD 6.0.2", "known_error": "Our tests had too few crystals with such spins to give its error."}, "notes": ["The couplings are from the energies of collinear orders, with the relaxed crystal held. 51 runs were made, in cells of up to 26 atoms. The k-meshes have 32 to 60 points.", "Without a U, this fit gave KCuF₃ five times its measured temperature, so with spins on Cu its temperatures may be far too high.", "The Curie–Weiss temperature is much rougher than an ordering temperature, and can have the wrong sign where couplings compete.", "A coupling's neighbours are the number of such pairs that an atom of its first site has, on average.", "With the same couplings, quantum spins S would have mean-field and Curie–Weiss temperatures (S + 1)/S times as large as these classical ones.", "With a U the couplings and magnons may still be too strong. Classical spins order too low, which can hide that in the temperature.", "An element's sites are numbered as they come in the structure.", "The remaining notes are on the crystal's structure and ground state.", "A crystal with this formula and space group has been made, but this one began from another, predicted structure, and needn't have the same arrangement of atoms.", "In our tests on ten oxides and oxychlorides of divalent Cu, the gap in r²SCAN with a U missed measured ones by 0.4 eV on average, and was from 1.0 too narrow to 0.4 too wide.", "r²SCAN+U can choose the wrong magnetic order, or give one to a crystal that really has none."], "caution": "Some of these results are doubtful; see the notes after them.", "values": {"neel_temperature_K": 9.1, "mean_field_temperature_K": 21, "curie_weiss_temperature_K": 13, "model_keeps_the_order": true, "magnon_bandwidth_meV": null, "mean_spins_with_what_they_induce_μB": {"Cu1": 1.0, "Cu2": 1.0}, "chief_couplings": [{"pair": "Cu2–Cu2", "distance_Å": 3.0, "neighbours": 1, "spins": "parallel", "J_meV": 0.98}, {"pair": "Cu2–Cu2", "distance_Å": 4.0, "neighbours": 1, "spins": "opposed", "J_meV": 0.19}, {"pair": "Cu2–Cu2", "distance_Å": 4.82, "neighbours": 1, "spins": "opposed", "J_meV": 0.34}, {"pair": "Cu2–Cu2", "distance_Å": 5.05, "neighbours": 2, "spins": "opposed", "J_meV": -0.05}, {"pair": "Cu2–Cu2", "distance_Å": 5.26, "neighbours": 1, "spins": "parallel", "J_meV": 0.19}, {"pair": "Cu2–Cu2", "distance_Å": 5.46, "neighbours": 1, "spins": "opposed", "J_meV": -0.34}, {"pair": "Cu2–Cu2", "distance_Å": 5.67, "neighbours": 1, "spins": "parallel", "J_meV": 0.01}, {"pair": "Cu2–Cu2", "distance_Å": 5.95, "neighbours": 1, "spins": "opposed", "J_meV": 0.06}, {"pair": "Cu2–Cu2", "distance_Å": 6.02, "neighbours": 2, "spins": "parallel", "J_meV": -0.26}, {"pair": "Cu2–Cu2", "distance_Å": 6.16, "neighbours": 1, "spins": "parallel", "J_meV": -0.35}, {"pair": "Cu2–Cu2", "distance_Å": 6.54, "neighbours": 2, "spins": "parallel", "J_meV": 0.21}, {"pair": "Cu2–Cu2", "distance_Å": 6.99, "neighbours": 2, "spins": "opposed", "J_meV": 0.01}, {"pair": "Cu1–Cu2", "distance_Å": 3.08, "neighbours": 2, "spins": "parallel", "J_meV": 2.49}, {"pair": "Cu1–Cu2", "distance_Å": 3.36, "neighbours": 2, "spins": "opposed", "J_meV": -0.15}, {"pair": "Cu1–Cu2", "distance_Å": 4.74, "neighbours": 2, "spins": "parallel", "J_meV": 0.22}, {"pair": "Cu1–Cu2", "distance_Å": 5.29, "neighbours": 2, "spins": "parallel", "J_meV": -0.07}, {"pair": "Cu1–Cu2", "distance_Å": 5.29, "neighbours": 2, "spins": "parallel", "J_meV": 0.01}, {"pair": "Cu1–Cu2", "distance_Å": 5.88, "neighbours": 2, "spins": "opposed", "J_meV": 0.03}, {"pair": "Cu1–Cu2", "distance_Å": 6.41, "neighbours": 2, "spins": "opposed", "J_meV": -0.28}, {"pair": "Cu1–Cu2", "distance_Å": 6.54, "neighbours": 2, "spins": "opposed", "J_meV": 0.22}, {"pair": "Cu1–Cu1", "distance_Å": 5.05, "neighbours": 2, "spins": "opposed", "J_meV": -0.93}, {"pair": "Cu1–Cu1", "distance_Å": 6.02, "neighbours": 2, "spins": "parallel", "J_meV": 0.2}, {"pair": "Cu1–Cu1", "distance_Å": 7.43, "neighbours": 2, "spins": "opposed", "J_meV": -0.01}]}, "measured": ["Measured: Néel temperature 26.5 K (from the magnetic susceptibility, on a single crystal)."], "structure": {"cell": {"a": 5.047, "b": 5.664, "c": 6.993, "alpha": 61.17, "beta": 83.27, "gamma": 68.1}, "sites": [["Cu", "1a", 0, 0, 0], ["Cu", "2i", 0.4929, -0.012, 0.2912], ["Nb", "2i", 0.2565, 0.5331, 0.8153], ["O", "2i", 0.3872, 0.7833, 0.5782], ["O", "2i", 0.1014, 0.2177, 0.1348], ["O", "2i", 0.3875, 0.7561, -0.0083], ["O", "2i", 0.1725, 0.3363, 0.7067]], "relaxed_in": "r²SCAN+U (U = 3 eV on Cu)", "starting_structure": "a calculated one from the Open Quantum Materials Database"}, "ground_state": {"method": "r²SCAN+U", "program": "dft", "energy_above_hull_meV_per_atom": 71, "magnetic_order": "antiferromagnetic"}, "notes_on_the_results": {"notes": ["They are fitted to E = −Σ J e·e over pairs of unit vectors, so a positive J favours parallel spins. There are 28 couplings, out to 7.4 Å, which take in those of longer bonds. Of the couplings, 5 are too small to tell from none, and taken as none. The fit has no separate term for 4 bonds within that reach. The fit misses the energies by 0.01 meV per spin, where those energies span 5.1 meV per spin.", "All of one atom's couplings add up to: Cu1 +7.92, Cu2 +3.36 meV. In such a sum each counts as positive where it favours this order. In the model, parallel spins lie 0.75 meV per spin above this order, with the structure held.", "This order isn't quite stable in the model, but cooling it in UppASD finds nothing that is lower by a thousandth of its energy.", "Since this order isn't stable in the model, it has no magnons.", "The remaining notes are on the crystal's structure and ground state.", "The crystal's relaxation moved far from the starting structure.", "Another structure of this formula, one from the Materials Project in space group P-1 too but with its atoms arranged differently, lies 57 meV per atom below the crystal."]}, "run_times": {"this_property": ["r²SCAN+U single point, 48 runs (26 atoms, spin-polarised): from 10 s to 33 s (both of those: 32 k-points) on 16 vCPUs, summing to 14 min.", "r²SCAN+U single point, 3 runs (13 atoms, 60 k-points, spin-polarised): 19 to 30 s each on 4 vCPUs (AMD EPYC), summing to 68 s.", "UppASD, classical Heisenberg Monte Carlo temperature scan with the model's ground state (6 spins and 70 couplings per cell, supercells of some thousands of spins): 34 s on 16 vCPUs (AMD EPYC).", "Together these used 4.0 vCPU-hours."]}}